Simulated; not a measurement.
{"formula": "Mg2TiTa2O8", "space_group": "C2/c", "property": "electric field gradients and quadrupole couplings", "method": {"name": "r²SCAN+U (U = 1.4 eV on Ti)", "program": "dft", "known_error": "In our tests on 74 crystals, none a known magnet or with a U, 83 quadrupole couplings lay typically 10% from the measured ones, but small ones can be far off, and in four salts with nearly degenerate d orbitals Fe's Mössbauer splittings were mostly 1.6 to 3 times too large."}, "notes": ["The gradients are for atoms at rest. Vzz is the tensor's principal value of largest size. A coupling is the size of eQVzz/h, for the isotope's tabulated quadrupole moment Q (Stone, IAEA, INDC(NDS)-0833, 2021). A site's number counts its element's sites in the structure's order.", "Spin–orbit coupling is left out, which can move the gradients at and beside Ta. In our tests it moved some heavy elements' by next to nothing, and Bi's in Bi₂Se₃ by over half.", "The gradients are those of the magnetic state, whose order, uneven filling of the orbitals or slight distortion can give a site a gradient or an asymmetry that the structure's symmetry forbids. Where it makes a site's atoms differ, the largest is given. An NQR line leaves out the hyperfine field of that order, which would split it.", "The remaining notes are on the crystal's structure and ground state.", "In our tests on oxides, the gap in r²SCAN with a U missed measured ones by 0.5 eV on average, and was about as often too wide as too narrow.", "r²SCAN+U can choose the wrong magnetic order, or give one to a crystal that really has none."], "caution": "The crystal's structure or ground state is in some doubt; see the notes after the results.", "values": {"sites": {"Mg": {"Vzz_1e21_V_per_m2": 1.58, "asymmetry": 0.58, "isotope": "25Mg", "quadrupole_coupling_size_MHz": 7.6, "highest_NQR_line_MHz": 2.16}, "Ti": {"Vzz_1e21_V_per_m2": 5.04, "asymmetry": 0.69, "Vzz_axis": "at 53° to its shortest bond (to O)", "isotope": "49Ti", "quadrupole_coupling_size_MHz": 30.1, "highest_NQR_line_MHz": 6.12}, "Ta": {"Vzz_1e21_V_per_m2": 14.3, "asymmetry": 0.53, "isotope": "181Ta", "quadrupole_coupling_size_MHz": 1099, "highest_NQR_line_MHz": 229}, "O1": {"Vzz_1e21_V_per_m2": -0.85, "asymmetry": 0.44, "isotope": "17O", "quadrupole_coupling_size_MHz": 0.527, "highest_NQR_line_MHz": 0.153}, "O2": {"Vzz_1e21_V_per_m2": -1.74, "asymmetry": 0.62, "isotope": "17O", "quadrupole_coupling_size_MHz": 1.08, "highest_NQR_line_MHz": 0.304}, "O3": {"Vzz_1e21_V_per_m2": -2.28, "asymmetry": 0.45, "isotope": "17O", "quadrupole_coupling_size_MHz": 1.41, "highest_NQR_line_MHz": 0.409}, "O4": {"Vzz_1e21_V_per_m2": 1.72, "asymmetry": 0.45, "isotope": "17O", "quadrupole_coupling_size_MHz": 1.07, "highest_NQR_line_MHz": 0.309}}}, "structure": {"cell": {"a": 19.231, "b": 5.983, "c": 5.167, "beta": 90.61}, "sites": [["Mg", "8f", 0.2284, 0.1413, 0.253], ["Ti", "4e", 0, 0.1453, 0.25], ["Ta", "8f", 0.1182, 0.3348, 0.7513], ["O", "8f", 0.061, 0.129, 0.9006], ["O", "8f", 0.0737, 0.3925, 0.4155], ["O", "8f", 0.1878, 0.396, 0.0425], ["O", "8f", 0.192, 0.1458, 0.615]], "relaxed_in": "r²SCAN+U (U = 1.4 eV on Ti)", "starting_structure": "a calculated one from the Alexandria database"}, "ground_state": {"method": "r²SCAN+U", "program": "dft", "energy_above_hull_meV_per_atom": 56, "magnetic_order": "antiferromagnetic"}, "notes_on_the_results": {"notes": ["The remaining notes are on the crystal's structure and ground state.", "The electrons with a U may settle in several states, and this is the lowest that a search found in this cell."]}, "run_times": {"this_property": ["r²SCAN+U single point with electric field gradients (26 atoms, 128 k-points, spin-polarised): 68 s on 16 vCPUs (AMD EPYC)."]}}